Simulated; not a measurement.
{"formula": "B8O", "space_group": "Cm", "property": "elastic stiffness", "method": {"name": "r²SCAN, from the stresses under strains of about 1% with the atoms relaxed, at 0 K", "program": "dft", "known_error": "In our tests of r²SCAN on semiconductors and insulators without moments, the bulk modulus was typically 6% from the measured one (167 crystals), and the shear modulus 4%, mostly too high (57)."}, "notes": ["The constants are the independent ones, in Voigt's notation, with x along a and y in the plane of a and b.", "The first three moduli are a polycrystal's, as Hill's means of Reuss's and Voigt's bounds, and they give the sound speeds and the Debye temperature. The hydrostatic bulk modulus is a single crystal's, in the limit of zero pressure. The minimum conductivity is Cahill's estimate of what vibrations alone would carry in the same solid fully disordered, at high temperature, and isn't the crystal's.", "An elastically stable crystal can still have unstable vibrations.", "The remaining notes are on the crystal's structure and ground state.", "The gap in r²SCAN is typically 20 to 30% too narrow, by our tests."], "values": {"bulk_modulus_GPa": 216, "shear_modulus_GPa": 200, "young_modulus_GPa": 458, "poisson_ratio": 0.15, "elastically_stable": true, "elastic_constants_GPa": {"C11": 486, "C12": 74.2, "C13": 51.5, "C22": 519, "C23": 87.9, "C33": 515, "C44": 170, "C55": 195, "C66": 210, "C15": 24.7, "C25": -38.9, "C35": -3.1, "C46": -19.5}, "density_g_per_cm3": 2.57, "hydrostatic_bulk_modulus_GPa": 216, "bulk_modulus_bounds_GPa": [216, 216], "shear_modulus_bounds_GPa": [197, 202], "universal_anisotropy_index": 0.12, "bulk_over_shear_modulus": 1.08, "young_moduli_along_x_y_z_GPa": [468, 486, 497], "linear_compressibilities_along_x_y_z_per_TPa": [1.67, 1.44, 1.53], "longitudinal_sound_speed_km_per_s": 13.7, "transverse_sound_speed_km_per_s": 8.82, "mean_sound_speed_km_per_s": 9.69, "debye_temperature_K": 1482, "minimum_lattice_thermal_conductivity_W_per_m_K": 4.6}, "structure": {"cell": {"a": 8.77, "b": 5.301, "c": 9.117, "beta": 110.2}, "sites": [["B", "2a", 0, 0, 0], ["B", "2a", 0.0739, 0, 0.655], ["B", "2a", 0.2031, 0, 0.9864], ["B", "2a", 0.3724, 0, 0.1438], ["B", "2a", 0.4973, 0, 0.4758], ["B", "2a", 0.5792, 0, 0.1527], ["B", "2a", 0.7053, 0, 0.4829], ["B", "2a", 0.8664, 0, 0.6534], ["B", "4b", 0.0023, 0.2204, 0.2065], ["B", "4b", 0.0751, 0.2609, 0.9216], ["B", "4b", 0.0768, 0.2349, 0.4134], ["B", "4b", 0.2022, 0.1659, 0.8186], ["B", "4b", 0.2068, 0.3305, 0.3138], ["B", "4b", 0.3672, 0.3344, 0.8245], ["B", "4b", 0.3714, 0.1698, 0.3094], ["B", "4b", 0.4949, 0.2373, 0.7179], ["O", "2a", 0.1029, 0, 0.5047], ["O", "2a", 0.4654, 0, 0.6264], ["O", "2a", 0.6107, 0, 0.0067]], "relaxed_in": "r²SCAN", "starting_structure": "a calculated one from the Materials Project"}, "ground_state": {"method": "r²SCAN", "program": "dft", "energy_above_hull_meV_per_atom": 20, "magnetic_order": "none"}, "run_times": {"this_property": ["r²SCAN relaxation in a fixed cell for the elastic constants, 7 runs (27 atoms, 108 k-points): from 24 s (1 step) to 1.7 min (5 steps) on 4 vCPUs, summing to 6.0 min.", "r²SCAN relaxation in a fixed cell for the elastic constants, 2 runs (27 atoms, 108 k-points, 5 steps): 13 s each on 16 vCPUs (AMD EPYC).", "Together these used 31 vCPU-minutes."]}}